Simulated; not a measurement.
{"formula": "Ba2La2MgTi3O12", "space_group": "R-3m", "property": "band gap", "method": {"name": "HSE06, without phonons or spin–orbit coupling, but for the values that name the coupling", "program": "dft", "known_error": "In our tests on 25 oxides of early transition metals to which it gave 2 to 4 eV, HSE06 missed the measured gap, mostly an edge of absorption, by 0.4 eV on average, and was usually too wide."}, "structure": {"cell": {"a": 5.631, "c": 27.176}, "sites": [["Ba", "6c", 0, 0, 0.1244], ["La", "6c", 0, 0, 0.3739], ["Mg", "3a", 0, 0, 0], ["Ti", "3b", 0, 0, 0.5], ["Ti", "6c", 0, 0, 0.2526], ["O", "18h", 0.158, 0.842, 0.7068], ["O", "18h", 0.1618, 0.8382, 0.4565]], "relaxed_in": "r²SCAN", "starting_structure": "a calculated one from the Materials Project"}, "values": {"band_gap_eV": 3.93, "gap_type": "direct", "valence_top_at": "Γ", "conduction_bottom_at": "Γ", "least_direct_gap_eV": 3.93, "band_gap_with_spin_orbit_eV": 3.92}, "ground_state": {"method": "r²SCAN", "program": "dft", "energy_above_hull_meV_per_atom": 23, "band_gap_eV": 2.85, "magnetic_order": "none"}, "notes_on_the_results": {"notes": ["The gap with spin–orbit coupling is HSE06's, less the 0.01 eV that the coupling takes from the gap in r²SCAN on this structure.", "The remaining notes are on the crystal's structure and ground state.", "Another structure of this formula, one from the Materials Project in space group P-1, lies 14 meV per atom below the crystal."]}, "run_times": {"this_property": ["HSE06 single point (20 atoms, 32 k-points): 10 s on 16 vCPUs (AMD EPYC).", "r²SCAN+SOC single point with band energies (20 atoms, 32 k-points, with a search for the band edges over many further k-points): 12 s on 16 vCPUs (AMD EPYC).", "Together these used 5.9 vCPU-minutes.", "Of these, the runs added for a study of the band edges with spin–orbit coupling (methods run: r²SCAN+SOC) used 3.2 vCPU-minutes.", "A calculation may also rest on runs that weren't added for it."]}}